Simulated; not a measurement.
{"series": "Molecular crystals with As and Si bonded to C, Cl, N, and no metal", "what_changes": "the molecule", "about": "These values are gathered from the members' own records, and the series may have further members that aren't given here. A pair of members is compared in the methods that have both. The methods disagree on it if two put it in opposite orders, each by more than any stated margin, and it's otherwise too close to tell if one is within that margin. Signs are counted likewise. A percentage is null where the mean size is within the margin. Agreement between methods doesn't show that they're right.", "quantities": [{"quantity": "the static energy of sublimation, in kJ/mol", "methods_and_checks": ["Plane-wave PAW DFT in VASP 6.6.1, at 520 eV, without spin–orbit coupling. rev-vdW-DF2 relaxed the crystal, with its cell and in its starting symmetry unless a mode at Γ proved clearly unstable, and the free molecule. r²SCAN-D4, r²SCAN+rVV10 and, in all but the dearest crystals, PBE0-D4 are single points on those structures. The compound is taken to stay this crystal and to evaporate whole: melting, other crystal forms, the loss of a ligand and decomposition weren't calculated, so a value doesn't show that it can be sublimed. In a check against measurements, rev-vdW-DF2 met our marks for enthalpies and temperatures, but missed our mark for changes between like compounds. They're mostly halides, carbonyls, cyclopentadienyls and β-diketonates, with no amide or alkoxide. Some vibrations, single points and gases' shapes were redone after its first scores. On 69 measured crystals the enthalpy's mean error was 13% in rev-vdW-DF2, 13% in r²SCAN-D4, 19% in r²SCAN+rVV10 and 11% in PBE0-D4, with biases of +8%, +3%, +17% and +3%. Part of that is the measurements', as two of one compound differ by 13% on average, in the 39 that have several. In rev-vdW-DF2 the change between 92 like pairs was off by 14 kJ/mol (81% of its mean size), with the right sign in 40 of the 53 changes of 10 kJ/mol or more. On 29, the kelvins at which a measured pressure is reached were off by 8%, 12%, 8% and 12%, in that order of methods, and the pressures by a mean 1.0, 1.6, 1.0 and 1.7 powers of ten. For the 16 metal-organics, hypothetical packings included, log10 of the calculated pressure over the measured one averaged +1.2, +1.9, +0.1 and +2.4, and 9 M(acac)3's entropies of sublimation were 12 to 20% too high, which r²SCAN+rVV10's high enthalpies offset. Hypothetical packings were off by 24% in 25 enthalpies and 15% in 6 temperatures, in rev-vdW-DF2. The worst temperature, ZrBr4's, was off by -44%."], "members": [{"member": "C6H18AsCl2NSi2 (C[Si](C)(C)N([As](Cl)Cl)[Si](C)(C)C) in P-1, COD 4306704", "rev-vdW-DF2": 98.3, "r²SCAN-D4": 84.8, "r²SCAN+rVV10": 94.1, "PBE0-D4": 88.0}, {"member": "C12H36AsClN2Si4 (C[Si](C)(C)N([As](Cl)N([Si](C)(C)C)[Si](C)(C)C)[Si](C)(C)C) in Pbca, COD 4335411", "rev-vdW-DF2": 123.2, "r²SCAN-D4": 106.2, "r²SCAN+rVV10": 120.2, "PBE0-D4": 105.2}], "agreement": {"margin": 2.0, "all methods": {"on_each_member's_sign": {"agree": 2, "disagree": 0}, "on_each_pair's_order": {"agree": 1, "disagree": 0}}, "r²SCAN-D4 against rev-vdW-DF2": {"on_each_member's_sign": {"agree": 2, "disagree": 0}, "on_each_pair's_order": {"agree": 1, "disagree": 0}, "mean_difference": -15.2, "mean_absolute_difference_as_percent_of_the_mean_size": 13.8, "mean_absolute_difference_in_changes_between_members_as_percent_of_their_mean_size": 14.1}, "r²SCAN+rVV10 against rev-vdW-DF2": {"on_each_member's_sign": {"agree": 2, "disagree": 0}, "on_each_pair's_order": {"agree": 1, "disagree": 0}, "mean_difference": -3.6, "mean_absolute_difference_as_percent_of_the_mean_size": 3.3, "mean_absolute_difference_in_changes_between_members_as_percent_of_their_mean_size": 4.8}, "PBE0-D4 against rev-vdW-DF2": {"on_each_member's_sign": {"agree": 2, "disagree": 0}, "on_each_pair's_order": {"agree": 1, "disagree": 0}, "mean_difference": -14.1, "mean_absolute_difference_as_percent_of_the_mean_size": 12.8, "mean_absolute_difference_in_changes_between_members_as_percent_of_their_mean_size": 30.9}}}]}